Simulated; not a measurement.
{"formula": "EuCoTeO6", "space_group": "P-31c", "property": "relaxed structure and formation energy", "method": {"name": "r²SCAN+U (U = 2.3 eV on Co)", "program": "dft", "known_error": "On oxides and halides with a U in our tests, it missed measured formation enthalpies by 0.03 eV per atom and volumes by 1% on average. Its competing phases and elements may have used any of our builds. Put on one zero, their energies agreed within 0.13 meV per atom in nine of ten, but about one magnetic run in fifty ended in another state."}, "notes": ["A learned potential took the relaxation's first steps, and DFT finished it. No distortion of lower symmetry was looked for, except any that an order of spins or orbitals brings, so the crystal may be unstable against one.", "The values with spin–orbit coupling rest on a further run, with no atom moved and the spins started along c. All the others leave it out.", "The hull is built from a list of measured and predicted phases of these elements, in the same method. Most of those were relaxed by a learned potential and then loosely by DFT, which in a few left the potential's cell as it was.", "The energies of the metals with a U, and of O₂, F₂ and Cl₂, each have a shift that is fitted to measured formation enthalpies.", "Our list of phases has no other structure of this formula, so none was compared.", "r²SCAN puts Eu's filled 4f levels too high, which narrows the gap of a compound of divalent Eu or closes it, and its volume can be 5% too small. It also binds trivalent Eu too weakly, by about 0.6 eV for each Eu atom beyond its usual error, in our test against measurement.", "Beside the open 4f shell of trivalent Ce, Eu or Yb, the gap in r²SCAN+U usually opens at the 4f levels, and was 4 to 8 times too narrow in our tests on five oxides.", "r²SCAN+U can choose the wrong magnetic order, or give one to a crystal that really has none."], "caution": "Some of these results are doubtful; see the notes after them.", "values": {"formation_energy_eV_per_atom": -1.874, "energy_above_hull_meV_per_atom": 0, "band_gap_eV": 0.45, "gap_is_direct": false, "least_direct_gap_eV": 0.47, "density_g_per_cm3": 6.53, "volume_Å3_per_atom": 12.27, "magnetic_order": "antiferromagnetic", "kind_of_order_is_decided_in_this_method": true, "net_moment_μB_per_formula_unit": 0.0, "formation_energy_with_spin_orbit_eV_per_atom": -1.874, "band_gap_with_spin_orbit_eV": 0.47, "dimensions_of_bonding": 3, "is_polar": false, "nearest_neighbours_Å": {"Co–O": 1.91, "Te–O": 1.93, "Eu–O": 2.35}, "neighbours": {"Eu": "6 O at 2.35 Å [EuO₆ octahedron, angles 86 to 94°]", "Co": "6 O at 1.91 Å [CoO₆ octahedron, angles 82 to 95°]", "Te": "6 O at 1.93 Å [TeO₆ octahedron, angles 81 to 95°]", "O": "1 Co at 1.91 Å, 1 Te at 1.93 Å (Co–O–Te 98°) and 1 Eu at 2.35 Å"}, "shortest_distances_of_other_pairs_Å": {"Eu–Co": 3.85}, "lowest_mixture_of_other_formulas": [{"formula": "Eu2TeO6", "space_group": "P2_12_12_1", "share_of_atoms": 0.5, "formation_energy_eV_per_atom": -2.482, "structure_is_by_analogy": true}, {"formula": "CoTeO4", "space_group": "P2_1/c", "share_of_atoms": 0.333, "formation_energy_eV_per_atom": -1.258, "structure_is_from": "the Materials Project"}, {"formula": "Co3O4", "space_group": "Fd-3m", "share_of_atoms": 0.13, "formation_energy_eV_per_atom": -1.309, "structure_is_from": "the Materials Project"}, {"formula": "O2", "share_of_atoms": 0.037}], "energy_above_that_mixture_meV_per_atom": -43}, "structure": {"cell": {"a": 5.023, "c": 10.108}, "sites": [["Eu", "2b", 0, 0, 0], ["Co", "2c", "1/3", "2/3", 0.25], ["Te", "2d", "2/3", "1/3", 0.25], ["O", "12i", 0.0027, 0.3693, 0.1443]], "relaxed_in": "r²SCAN+U (U = 2.3 eV on Co)", "before_relaxation": {"source": "a guess, made by putting other elements into another crystal's structure, and relaxing or resizing it with learned potentials", "space_group": "P-31c", "cell": {"a": 5.001, "c": 10.213}, "sites": [["Eu", "2b", 0, 0, 0], ["Co", "2c", "1/3", "2/3", 0.25], ["Te", "2d", "2/3", "1/3", 0.25], ["O", "12i", 0.0044, 0.3712, 0.1455]]}}, "notes_on_the_results": {"notes": ["Through its 6 O, Eu shares corners with 6 Co and 6 Te. Through its 6 O, Co shares edges with 3 Te, and corners with 6 Eu. Through its 6 O, Te shares edges with 3 Co, and corners with 6 Eu.", "The formation energy is relative to distorted bcc Eu (antiferromagnetic in r²SCAN), Co's fitted energy, trigonal Te and O₂'s fitted energy.", "The relaxed crystal is itself among the listed phases, one built by analogy with a form of EuCrTeO₆.", "Its Eu has a moment of about 6 μB, which marks it as trivalent, or nearly so. The real trivalent ion has no moment in its ground state, since its orbital moment, which is left out here, cancels its spin. r²SCAN+U also puts its one empty majority-spin 4f level at or just above the Fermi level, which closes any real gap or makes it far too narrow.", "A distortion to a lower symmetry strains the crystal by up to 0.5% and shifts atoms by up to 0.01 Å, which is averaged out in the structure that is given.", "Occupations of the d shells' natural orbitals, out of 1 for each spin, with U = 2.3 eV on Co: Co, 0.99 × 2, 0.98, 0.33, 0.32 in both spins.", "The band gap is indirect, from M to L. The least direct gap lies at a point near k = (0.41, 0.13, 0.27). Here k is in the reciprocal axes of the conventional cell."]}, "run_times": {"relaxation_and_ground_state": ["The learned potential PET-OMat, first guess at the structure, which DFT may not use (18 atoms): 13 s on 4 vCPUs (AMD EPYC).", "r²SCAN+U single point, 9 runs (18 atoms, spin-polarised): from 36 s (108 k-points, light settings) to 5.8 min (75 k-points, light settings) on 4 vCPUs (Intel Xeon), summing to 14 min.", "r²SCAN+U single point, 3 runs (spin-polarised): from 20 s (18 atoms, 108 k-points, light settings) to 95 s (36 atoms, 48 k-points, light settings) on 16 vCPUs (AMD EPYC), summing to 2.4 min.", "r²SCAN+U relaxation (18 atoms, 256 k-points, spin-polarised, 6 steps): 82 s on 16 vCPUs (AMD EPYC).", "r²SCAN+U single point, 19 runs (spin-polarised): from 9 s (18 atoms, 75 k-points, light settings) to 95 s (36 atoms, 54 k-points, light settings) on 16 vCPUs, summing to 13 min.", "r²SCAN+U single point (18 atoms, 60 k-points, spin-polarised, light settings): 28 s on 4 vCPUs (Intel Xeon).", "r²SCAN+U relaxation, 4 runs (spin-polarised): from 20 s (18 atoms, 180 k-points, 2 steps) to 84 s (18 atoms, 108 k-points, 9 steps) on 16 vCPUs, summing to 2.9 min.", "r²SCAN+U single point with band energies, 3 runs (18 atoms, spin-polarised): from 30 s (60 k-points, bands at 21 k-points) to 62 s (180 k-points, bands at 306 k-points) on 16 vCPUs, summing to 2.2 min.", "r²SCAN+U+SOC single point with band energies (18 atoms, 60 k-points, bands at 21 k-points): 51 s on 16 vCPUs (Intel Xeon).", "Together these used 6.9 vCPU-hours."]}}